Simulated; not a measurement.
{"formula": "SrAu4Ge2", "space_group": "C2/m", "property": "electric field gradients and quadrupole couplings", "method": {"name": "r²SCAN", "program": "dft", "known_error": "These runs use's own PAW data, which differ from the ground state's."}, "notes": ["The gradients are for atoms at rest. Vzz is the tensor's principal value of largest size. A coupling is the size of eQVzz/h, for the isotope's tabulated quadrupole moment Q (Stone, IAEA, INDC(NDS)-0833, 2021).", "Spin–orbit coupling is left out, which can move the gradients at and beside Au. In our tests it moved some heavy elements' by next to nothing, and Bi's in Bi₂Se₃ by over half."], "caution": "Some of these results are doubtful; see the notes after them.", "structure": {"cell": {"a": 7.334, "b": 6.252, "c": 6.827, "beta": 105.66}, "sites": [["Sr", "2a", 0, 0, 0], ["Au", "8j", 0.1657, 0.2377, 0.6659], ["Ge", "4i", 0.4599, 0, 0.7999]], "relaxed_in": "r²SCAN", "starting_structure": "a calculated one from the Alexandria database"}, "values": {"sites": {"Sr": {"Vzz_1e21_V_per_m2": 2.7, "asymmetry": 0.89, "isotope": "87Sr", "quadrupole_coupling_size_MHz": 19.9, "highest_NQR_line_MHz": 3.09}, "Au": {"Vzz_1e21_V_per_m2": -22.1, "asymmetry": 0.2, "Vzz_axis": "at 19° to its shortest bond (to Ge)", "isotope": "197Au", "quadrupole_coupling_size_MHz": 292, "highest_NQR_line_MHz": 147}, "Ge": {"Vzz_1e21_V_per_m2": 6.49, "asymmetry": 0.25, "isotope": "73Ge", "quadrupole_coupling_size_MHz": 30.8, "highest_NQR_line_MHz": 5.1}}}, "ground_state": {"method": "r²SCAN", "program": "dft", "energy_above_hull_meV_per_atom": 36, "magnetic_order": "none"}, "notes_on_the_results": {"notes": ["By Löwdin's projections in the DFT code, Au's d orbitals hold 9.69 electrons, and dxy + dx²−y² − (dxz + dyz)/2 − dz² is +0.09, with z along the axis of Vzz. These counts move charge from anions to cations, so they compare only between sites with like neighbours, and to about 0.03 electron. A positive imbalance makes Vzz more positive, but uneven p orbitals, which aren't counted, often outweigh it.", "The gradient at Au is less sure than the known error says. Those of linear gold(I) were 11 to 38% too small, and those of square-planar gold(III) up to 1.9 mm/s off, most of all where the measured one is near zero.", "At Sr and Ge, a coarser mesh of k-points may change the gradient by up to a quarter, or by 0.04 × 10²¹ V/m² where it is small.", "Where the asymmetry is near 1, Vzz's sign and axis say little."]}, "run_times": {"this_property": ["r²SCAN single point with electric field gradients (7 atoms, 2,890 k-points): 50 s on 16 vCPUs (Intel Xeon).", "r²SCAN single point with electric field gradients on a coarser k-mesh as a check (7 atoms, 1,352 k-points): 3.3 min on 4 vCPUs (Intel Xeon).", "r²SCAN single point (7 atoms, 600 k-points): 14 s on 16 vCPUs (AMD EPYC).", "Together these used 30 vCPU-minutes."]}}